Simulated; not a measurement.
{"formula": "LaMn2Si2", "space_group": "I4/mmm", "property": "Bader charges", "method": {"name": "r²SCAN, with Bader's analysis of the density", "program": "our DFT code", "known_error": "In our tests on over 100 crystals, our DFT code's and VASP's mean charges of an element differed by 0.01 e in the median, and by about 0.3 e at most, in perchlorates, where our DFT code's match a calculation with all the electrons."}, "notes": ["A Bader charge is not an oxidation state: in a salt it's usually smaller, and in an alloy it also counts how the atoms share the space.", "Our own script averages the atoms' charges, and gives any maximum of the density on a bond between two like atoms of a non-metal or metalloid to those atoms.", "Electrons between the atoms, as in an electride, count as an atom's unless the density has a maximum there.", "The remaining notes are on the crystal's structure and ground state.", "r²SCAN can give a metal moments that are too large, or that the real one lacks, and can choose the wrong order.", "r²SCAN's large moments on Mn made several metals' volumes over 5% too large in our tests."], "caution": "The crystal's structure or ground state is in some doubt; see the notes after the results.", "structure": {"cell": {"a": 4.197, "c": 10.499}, "sites": [["La", "2a", 0, 0, 0], ["Mn", "4d", 0, 0.5, 0.25], ["Si", "4e", 0, 0, 0.3812]], "relaxed_in": "r²SCAN", "starting_structure": "a measured one from the Crystallography Open Database"}, "values": {"mean_charges_e": {"La": 1.48, "Mn": 0.36, "Si": -1.1}, "mean_basin_volumes_Å3": {"La": 21.3, "Mn": 14.2, "Si": 21.4}}, "ground_state": {"method": "r²SCAN", "program": "our DFT code", "energy_above_hull_meV_per_atom": 0, "magnetic_order": "antiferromagnetic"}, "notes_on_the_results": {"notes": ["The remaining notes are on the crystal's structure and ground state.", "Learned potentials relaxed some other structures of this formula and put them higher, and DFT didn't calculate them, so one may still be lower."]}, "run_times": {"this_property": ["Our DFT code, r²SCAN single point with Bader charges (5 atoms, 1,152 k-points, spin-polarised): 19 s on 4 vCPUs (AMD EPYC)."]}}